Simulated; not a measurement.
{"step": "CNH2* → CNH* + H*", "face": "Ti₅Si₃(0001)", "about": "Part of a network of reactions for the thermal atomic layer deposition of Ti5Si3 on itself. The slab was cut from the crystal at rev-vdW-DF2's lattice (a = 7.444, c = 5.105 Å), and is 7.7 Å thick, with its lowest 53% of atoms held and Si and Ti outermost. In rev-vdW-DF2 it had the lowest surface energy of 13 endings of 3 low-index faces that aren't polar, each in its smallest cell, at chemical potentials midway between those of the film's equilibria with its two neighbouring solids. It's a magnet in rev-vdW-DF2, with up to 0.3 μB on an atom, and the learned potentials that proposed its structures take no spin. In rev-vdW-DF2's tests of this slab with Cl, CO and an adatom, a finer k-mesh than the energies' moved an energy of adsorption by up to 0.005 eV (0.2%), and more held layers by 0.08 eV (3.8%), where the percentages are of those energies' mean size. The moments lie in the slab's held underside, and the calculated crystal has none. They vary by a few μB a cell with the method and the k-mesh, at little cost in energy. r²SCAN+rVV10 would make the clean slab a stronger magnet, and 10 meV an atom lower than without spin, but that state isn't used.", "method": "Plane-wave PAW DFT in our DFT code. rev-vdW-DF2 made the structures and vibrations, from starts that learned potentials proposed, and r²SCAN+rVV10, optB88-vdW and RPBE are single points on those structures. optB88-vdW is close kin to rev-vdW-DF2, so their agreement shows little, and RPBE has no dispersion, so it binds large fragments too weakly. A star marks what is adsorbed. Each fragment is alone in its cell on a clean face, where a film that grows is crowded and rough. Energies are electronic, with no zero-point energy unless they say so. The slab is Ti54Si36, with its lowest 48 atoms held, in a cell of 1.44 nm² by 22.5 Å, with a dipole correction. Its k-mesh is 2×2 shifted for structures and 3×3 shifted for energies, which are extrapolated from a Gaussian smearing of 0.2 eV. Each energy had a search for lower electronic states. rev-vdW-DF2's also tested for a magnet, and the other methods have spin only where it found one. Wavenumbers are with the slab held still, so by the reduced mass the stretch of a bond to one of its atoms is too low, by up to about half where that atom is much the lighter. Reactants and products are each at their lowest found, and apart, from runs that aren't among those timed here. Atoms count as bonded within 1.22 times the sum of their covalent radii plus 0.1 Å, and hollows of different stacking aren't told apart.", "search": "The learned potential PET-MAD began 18 scans and 40 guesses with the bonds half made, and refined the lowest, which it also tried at 24 other places. Another learned potential climbed from 32 copies of the lowest tops. DFT tried 1 of the lowest paths, and a lower one may exist. Moves between sites and conformers are taken to be faster than the step. One calculator jumped between all these structures, which is the likely cause of any warning on its trajectory's energy.", "known_errors": ["Against 15 barriers of small molecules on Ru, Rh, Ir and NiAl, derived from measurements (three are those of functionals that match molecular beams, one of them RPBE), the mean absolute error was 0.41 eV (46% of the mean size) in rev-vdW-DF2, 0.50 (55%) in r²SCAN+rVV10, 0.35 (39%) in optB88-vdW and 0.16 (18%) in RPBE. On average rev-vdW-DF2 put the 7 from the gas 0.56 eV (77%) too low, the 5 splittings on the surface 0.29 eV (31%) too low and the 3 recombinations 0.28 eV (22%) too high. In rev-vdW-DF2, 29 differences between them of over 0.2 eV (0.87 on average) were 58% off, and 86% had the right sign. So rev-vdW-DF2 missed our pass mark (0.2 eV and 25%, with differences under 50% off and 85% right in sign). RPBE met it. Trends between faces are barely tested. No measured case had a halogen, a precursor or a large ligand, or was on Mo or a silicide.", "A random 162 steps were searched again on PET-MAD alone, about three times as hard and from another seed. In rev-vdW-DF2 its top was over 0.1 eV lower (about 14% of a typical barrier) in 24, and that much higher in 11. Only 10 of the lower ones were converged saddles that lead to the products, and those were at most 0.5 eV lower.", "As a test of the program alone, VASP made r²SCAN+rVV10 single points on the same structures for 1099 steps of smaller fragments without spin. Its barriers differed from our DFT code's by a mean 0.004 eV (0.6% of their mean size), and by at most 0.03."], "outcome": "The top is a saddle that was converged on DFT's forces, with a negative curvature along its mode. DFT relaxations from its two sides gave the structures before and after it. Those could stop at 0.05 eV/Å, so either may be a shelf and no true minimum.", "top_above_the_reactants_eV": {"rev-vdW-DF2": 0.84, "r²SCAN+rVV10": 0.9, "optB88-vdW": 0.88, "RPBE": 0.89, "range": "0.06 eV, 7% of their mean size (0.06 eV without RPBE)"}, "reaction_energy_eV": {"rev-vdW-DF2": -1.72, "r²SCAN+rVV10": -1.76, "optB88-vdW": -1.63, "RPBE": -1.08, "range": "0.68 eV, 44% of their mean size (0.13 eV without RPBE)", "signs": "agree"}, "rates": {"about": "By transition-state theory, at kT/h over the highest in free energy of the top and the two sides, with no tunnelling, diffusion or count of equivalent paths. Where two fragments meet, a constant is per site, and is to be multiplied by both coverages. The adsorbate's atoms vibrate harmonically on a rigid slab, with imaginary modes and those under 50 cm⁻¹ raised to that, which understates the entropy of what is loosely bound.", "°C": [200, 300, 400], "forward": {"rev-vdW-DF2_zero_point_change_to_the_top_eV": -0.24, "rev-vdW-DF2_prefactor_over_the_top_at_300_°C_per_s": "1.3e+13", "log10_rate_constant_per_s": {"rev-vdW-DF2": [6.6, 7.9, 8.7], "r²SCAN+rVV10": [6.1, 7.4, 8.3], "optB88-vdW": [6.3, 7.5, 8.5], "RPBE": [6.2, 7.5, 8.4], "range": [0.5, 0.5, 0.4], "range_without_RPBE": [0.5, 0.5, 0.4]}}, "backward": {"rev-vdW-DF2_zero_point_change_to_the_top_eV": -0.03, "rev-vdW-DF2_prefactor_over_the_top_at_300_°C_per_s": "3.9e+13", "log10_rate_constant_per_s": {"rev-vdW-DF2": [-13.6, -8.7, -5.3], "r²SCAN+rVV10": [-14.5, -9.5, -6.0], "optB88-vdW": [-13.0, -8.3, -4.9], "RPBE": [-7.2, -3.5, -0.8], "range": [7.3, 6.0, 5.2], "range_without_RPBE": [1.5, 1.2, 1.1]}}}, "in_rev-vdW-DF2": {"apart": {"CNH2*": "C to 3 Ti; N to 1 Ti", "CNH*": "C to 6 Ti; N to 3 Ti; H to 1 Ti", "H*": "H to 3 Ti"}, "along_the_path": {"before": {"eV_against_the_top_on_the_structures_mesh": -0.86, "parting_N2–H4_Å": 1.02, "bonded": "C to 3 Ti; N to 1 Ti"}, "top": {"eV_against_the_top_on_the_structures_mesh": 0.0, "parting_N2–H4_Å": 1.39, "bonded": "C to 3 Ti; N to 2 Ti; H to 1 Si"}, "after": {"eV_against_the_top_on_the_structures_mesh": -0.1, "parting_N2–H4_Å": 1.79, "bonded": "C to 3 Ti; N to 2 Ti; H to 1 Si and 2 Ti"}}, "at_the_top": {"bonds_to_the_slab_Å": {"C1–Ti(s)": [1.93, 2.27, 2.27], "N2–Ti(s)": [2.43, 2.45], "H4–Si(s)": [1.74]}, "own_bonds_Å": {"C1–N2": 1.31, "N2–H3": 1.03}, "bader_charge_e": -1.36, "bader_charges_e": {"C1": -0.34, "N2": -1.28, "H3": 0.41, "H4": -0.15}, "work_function_eV": {"clean": 4.54, "with_it": 4.28}, "d_band_centre_of_the_bonded_atoms_when_clean_eV": 0.95, "moment_of_the_cell_μB": {"clean": 2.07, "with_it": 3.02}, "largest_move_of_a_slab_atom_Å": 0.28, "wavenumbers_cm-1": "912i 126 330 342 386 426 458 610 984 1066 1418 3333", "structure_Å": "C1 0.00 0.00 1.05; N2 0.01 1.07 1.81; H3 0.01 1.06 2.84; H4 -0.01 2.26 1.09; Ti(s) 0.00 -1.48 -0.19; Ti(s) -1.49 1.27 -0.11; Ti(s) 1.49 1.27 -0.11; Si(s) -0.01 3.39 -0.23"}}, "doubts": ["Some of these results are doubtful; see the notes after them."], "notes_on_the_results": {"doubts": ["CNH2* has no spin in r²SCAN+rVV10, which would make the slab a stronger magnet. Its energy includes rev-vdW-DF2's change with spin less the clean slab's, of -0.01 eV.", "CNH2* had the program's warning on its electronic state: unconfirmed state.", "CNH* has no spin in r²SCAN+rVV10, which would make the slab a stronger magnet. Its energy includes rev-vdW-DF2's change with spin less the clean slab's, of -0.02 eV.", "CNH* had the program's warning on its electronic state: unconfirmed state.", "CNH* has an atom of C sunk below the slab's outer ones, and lies 0.29 eV in rev-vdW-DF2 under its lowest pose without that. Sites under a face weren't sought, so another face's or fragment's may have been missed.", "H* has no spin in r²SCAN+rVV10, which would make the slab a stronger magnet. Its energy includes rev-vdW-DF2's change with spin less the clean slab's, of -0.03 eV.", "H* had the program's warning on its electronic state: changed order, unconfirmed state.", "The top has no spin in r²SCAN+rVV10, which would make the slab a stronger magnet. Its energy includes rev-vdW-DF2's change with spin less the clean slab's, of -0.03 eV.", "The top had the program's warning on its electronic state: unconfirmed state."]}, "run_times": ["a search for a fragment's poses with the learned potential PET-MAD (94 atoms): 415 s on 16 vCPUs (AMD EPYC).", "a search for a step's saddles with the learned potential PET-MAD (94 atoms): 1,742 s on 16 vCPUs (Intel Xeon).", "rev-vdW-DF2 search for a saddle and its ends in our DFT code, with the learned potential PET-MAD choosing the steps (94 atoms): 2,236 s on 16 vCPUs (Intel Xeon).", "rev-vdW-DF2 relaxation of a slab in our DFT code (90 atoms): 360 s on 16 vCPUs (AMD EPYC).", "rev-vdW-DF2 single point on a slab in our DFT code, with a search for lower electronic states, 5 runs (90 to 94 atoms): 62 to 2,087 s each on 16 vCPUs (AMD EPYC, Intel Xeon).", "r²SCAN+rVV10 single point on a slab in our DFT code, with a search for lower electronic states, 2 runs (90 to 94 atoms): 187 to 354 s each on 16 vCPUs (AMD EPYC, Intel Xeon).", "optB88-vdW single point on a slab in our DFT code, with a search for lower electronic states, 2 runs (90 to 94 atoms): 631 to 1,603 s each on 16 vCPUs (AMD EPYC, Intel Xeon).", "RPBE single point on a slab in our DFT code, with a search for lower electronic states, 2 runs (90 to 94 atoms): 662 to 799 s each on 16 vCPUs (AMD EPYC).", "searches for saddles and their ends with a learned potential, and not DFT (94 atoms): 24 s on one shared H100.", "rev-vdW-DF2 force constants of an adsorbate by finite differences in our DFT code (94 atoms): 848 s on 16 vCPUs (AMD EPYC)."]}